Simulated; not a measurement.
{"formula": "Te2SeO7", "space_group": "Pmn2_1", "property": "point defect", "of": {"defect": "F on O's site", "site": ["O", "2a", 0, 0.103, 0.1293]}, "method": {"name": "r²SCAN+rVV10 supercell at one k-point, searched from several starting structures in PBEsol, corrected for its size, and set against HSE06's band edges", "program": "VASP 6.6.1, with our DFT code for the band edges and the permittivity, and pydefect 0.10.1 for the correction"}, "notes": ["The remaining notes are on the crystal's structure and ground state.", "The gap in r²SCAN+rVV10 is typically 20 to 30% too narrow, by our tests."], "caution": "Some of these results are doubtful; see the notes after them.", "structure": {"cell": {"a": 8.577, "b": 7.371, "c": 4.768}, "sites": [["Te", "4b", 0.2062, 0.1709, 0], ["Se", "2a", 0, 0.4595, 0.4315], ["O", "2a", 0, 0.103, 0.1293], ["O", "2a", 0, 0.3027, 0.6792], ["O", "2a", 0, 0.6649, 0.5561], ["O", "4b", 0.1588, 0.431, 0.2363], ["O", "4b", 0.2147, 0.9165, 0.8469]], "relaxed_in": "r²SCAN+rVV10", "starting_structure": "a calculated one from the Open Quantum Materials Database"}, "values": {"host_band_gap_eV": 4.55, "stable_charges": [1, -1], "transition_levels": [{"charges": "+1/-1", "above_valence_band_eV": 1.51, "below_conduction_band_eV": 3.04}], "formation_energy_with_fermi_level_at_valence_band_top_eV": {"+1": -0.62, "-1": 2.4}, "formation_energy_with_fermi_level_in_mid_gap_eV": 0.13, "growth_for_these_energies": {"chemical_potentials_from_elements_at_0_K_eV": {"F": -2.41, "O": -0.66}, "in_equilibrium_with": ["the phases into which the crystal would decompose, in its place", "solid TeO₃ from the Materials Project", "solid Te₄O₉ from the Materials Project", "solid Te₂O₃F₂ from the Materials Project"]}}, "ground_state": {"method": "r²SCAN+rVV10", "program": "our DFT code", "energy_above_hull_meV_per_atom": 37, "magnetic_order": "none"}, "notes_on_the_results": {"notes": ["Charges from +1 to −1 were calculated, in a supercell of 80 atoms whose images lie 11.3 Å apart. There, at one mean-value k-point, away from Γ, VASP relaxed 13 defect structures with PBEsol, and then, with r²SCAN+rVV10, the best at each charge that the defect held. A relaxation stops, often at its first step in the second functional, once it is predicted to gain under 4 meV more in the first or 8 meV in the second, and that gain is counted. One that runs out of steps may have up to 50 meV left. The size correction (after Kumagai and Oba) uses a static permittivity of 12.2 to 15.3 by axis. Of three sites it is on the one that is lowest at a charge of +1, by 0.07 and 0.13 eV in PBEsol. Its other charges were started only there, and on another site its levels may differ. Of the five sites that O has, only three were calculated.", "Aligned by the mean electrostatic potential, HSE06's valence-band top lies 0.55 eV below r²SCAN+rVV10's, and its conduction-band bottom 0.40 eV above r²SCAN+rVV10's, whose gap is 3.60 eV with the supercell's settings. These values leave out spin–orbit coupling, which narrows the ground state's gap by 0.04 eV. Unless it is said below, a deep level stays put while those edges move, so its depth changes by that edge's shift.", "The level (+1/−1) takes more than one electron at once (negative U), and there the charge 0 lies 0.53 eV higher with its hole self-trapped (and its self-interaction taken out).", "At a charge of +1, it has 2 Te at 2.15 Å and 1 O at 2.50 Å, where O had 2 Te at 1.94 Å and 1 O at 2.60 Å. At a charge of −1, it has 1 Te at 1.92 Å, where O had 2 Te at 1.94 Å (of which 1 Te is now 2.74 Å away), and one O atom has moved 1.2 Å off its site.", "By these energies the crystal can't form from O₂ at 1000 K and 1 bar (−1.10 eV for O), so, of the growths that its competing phases allow, the one that needs the least of that gas is taken, whether or not it is the best. These energies put the crystal 37 meV per atom above its competing phases of other formulas, so it is taken as level with them, which narrows the chemical potentials' range or fixes them.", "These further numbers aren't settled. The distortion that traps the hole costs 1.32 eV, so that its light would peak at 2.24 eV.", "With the Fermi level at the valence-band top, the formation energy is 1.42 eV at a charge of 0. By these runs that charge is never stable.", "With the Fermi level less than 0.62 eV above the valence-band top, or less than 2.15 eV below the conduction-band bottom, its energy is below zero, so it would form until it had pushed the Fermi level back.", "Only the nearest neighbours are listed, so longer bonds may be left out. HSE06 often makes so wide a gap too narrow, by a few tenths of an eV or, in the widest, by over 2 eV, so levels may lie further from one edge or both than is given, and one just inside the true gap may be missed. The edges' error also passes into the formation energies of charged states, and of those with a shallow or localised carrier."], "on_the_method": {"known_error": "Twenty donors' levels were 0.15 eV from measured ones on average, but the seven deeper than 0.1 eV were 0.4 off and the worst 1.4; formation energies were 0.5 eV off for Schottky and Frenkel pairs, nearly all in halides, and a like calculation of neutral oxygen vacancies was 0.8 eV off."}}, "run_times": {"this_property": ["Our DFT code, r²SCAN single point, 2 runs (20 atoms): 11 s (45 k-points) and 34 s (144 k-points) on 4 vCPUs (Intel Xeon).", "Our DFT code, r²SCAN single point with band energies, 2 runs (20 atoms, 45 k-points): 14 s (bands at 47 k-points) and 17 s (bands at 64 k-points) on 16 vCPUs (AMD EPYC).", "Our DFT code, r²SCAN single point with band energies, 2 runs (20 atoms): 16 s (72 k-points, bands at 4 k-points) and 23 s (45 k-points, bands at 10 k-points) on 4 vCPUs (AMD EPYC).", "Our DFT code, HSE06 single point with band energies (20 atoms, 24 k-points, bands at 4 k-points): 1.8 min on 16 vCPUs (AMD EPYC).", "Our DFT code, r²SCAN DFPT Γ-point phonons, permittivity and Born charges with their ground state (20 atoms, 45 k-points, further k-points of its own for the field's response): 56 s on 16 vCPUs (AMD EPYC).", "pydefect, finite-size charge corrections, 16 runs: 2 to 3 s each on 4 vCPUs (AMD EPYC), summing to 34 s.", "Its runs, timed or not, include those on the perfect crystal, and any on an element, but not those behind its hull of competing phases."]}}